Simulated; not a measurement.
{"property": "hyperfine couplings of a paramagnetic defect, as ESR and ENDOR would see them", "host": "rock-salt MgO", "formula": "MgO", "defect": "N on a site of O next to Na on a site of Mg", "symbol": "N_O–Na_Mg", "charge": 3, "spin_S": "1/2", "method": "Every coupling is calculated by DFT, and not measured, in the plane-wave PAW program VASP 6.6.1 (a patched build), with the tensors as in Szász, Hornos, Marsman and Gali (Phys. Rev. B 88, 075202). Each is under its method's name: the screened hybrid HSE06; DD-PBE0, an unscreened hybrid with a share of 1/ε∞ = 0.333 of exact exchange (with ε∞ from r²SCAN in our DFT code); the meta-GGA r²SCAN; or the GGA PBEsol. With less exact exchange a trapped carrier tends to spread further. The cell has 160 sites, on r²SCAN's lattice from our DFT code, with the Γ point alone, a cutoff of 405 eV and the PAW files Mg_pv, N, Na_pv and O. The starting structure and the spin came from an earlier search over sites, shapes and spins, in r²SCAN and HSE06 in our DFT code. HSE06 relaxed it at that spin, aiming at forces under 0.05 eV/Å. Each method was then made self-consistent at that one structure and spin, from HSE06's orbitals. The contact term includes VASP's perturbative term for the core's polarisation at N and O, which VASP finds with a GGA's potential in every method. It leaves out the frozen core's polarisation at Mg and Na. The calculation is scalar-relativistic, with no spin–orbit coupling, and so has no g shift and no orbital term. It has no vibrations either. Nuclear spins, moments and abundances are from EasySpin's table, after Stone (IAEA INDC(NDS)-0658 and 0650).", "lab_check": "For nuclei other than transition-metal guests' own, the method passed its check against 73 measured couplings of 45 centres: HSE06's median error in a coupling's size was 7%, with 65 within 30%. DD-PBE0's was 7%, r²SCAN's 10% and PBEsol's 19%. HSE06's median error in 16 measured quadrupole couplings' sizes was 8%, and 58 of 71 centres had the point group of their source's model. Signs weren't checked, and many of the measured values were read from abstracts or from others' tables. Another 8 measured centres have no finished calculation.", "known_error": "In tests in HSE06 on a few centres, the largest coupling of the atom with the most spin changed by up to 7% in a cell twice as large (5 centres, in SiC, AlN, Si₃N₄ and HfO₂), by up to 3% with a higher cutoff and finer grids (9 centres), and by under 1% when relaxed further (10). In the first two of those tests, weaker couplings changed by up to 11% and 6%. All of those were at the Γ point. For five more centres in smaller cells of InGaZnO₄, In₂O₃ and ZnO, three of them at a mean-value point, the higher cutoff and finer grids changed none by over 4%. In narrower gaps the spin reaches further, and the errors are larger: for Se⁺ in Si, in PBEsol, 512 sites on a mesh changed the nearest Si's coupling by about 20%, and a weaker one by over a factor of two. Each PAW file was tested on a few small radicals or free ions, against all-electron X2C in PySCF in the same functional, with the coupling's operator by our own code. Each isotope below has VASP's error in a for the worst test with s-like spin, and for the worst with pure p or d spin, whose a comes from polarisation alone, where there was such a test. Those errors are percentages of the all-electron HSE06 value, and a positive one lies on the side away from zero. With p or d spin, much of r²SCAN's and PBEsol's difference from HSE06 in a is this error in the core's treatment, so b and the atoms' spins compare the functionals more fairly. The field gradients weren't tested in that way. Quadrupole couplings of B, Zn, Ga, Ge and In may be somewhat off. Searching 61 defects again, with three times the random moves, found a lower state at 7 of their 183 stable charges (4%).", "definitions": "Couplings are for H = S·A·I, with the state's whole spin S, and include the sign of the isotope's magnetic moment. The isotropic part a is the contact term. The axial part b is half of the dipolar principal value of largest size, so an axial tensor has a + 2b along its axis and a − b across it. At g = 2, 28.0 MHz splits a line by 1 mT. Vzz is the electric field gradient's principal value of largest size, and η is |Vxx − Vyy|/|Vzz|. In the methods other than HSE06, b and Vzz are from the principal values whose axes lie nearest to HSE06's. An atom's spin is the net spin, in electrons, of all the space that is nearer to it than to any other atom, so a vacancy's is shared among its neighbours. The parts by angular momentum are those within its PAW sphere, which misses much of a diffuse orbital and can take in some of a neighbour's. Places are in Å from the defect's middle. They and the axes are in the Cartesian frame of the primitive cell below. A small v is a vacancy.", "structure_in_HSE06": {"in_words": "One N lies between the sites, with 2 O at 1.36 to 1.37 Å, 3 Mg at 1.96 to 2.35 Å and 1 Na at 2.31 Å. One Na lies on a 6-fold site of Mg, with 5 O at 2.13 to 2.27 Å and 1 N at 2.31 Å. A 6-fold site of O is empty, 1.72 Å from the N and 2.17 Å from the Na. Those two atoms are 2.31 Å apart. Of the host's other atoms, these have drawn apart: Mg–O from 2.10 to 2.74 Å.", "atoms_as_element_x_y_z_spin": ["N 0.32 0.57 -0.94 0.55", "Na -1.25 -0.28 0.52 0.00", "O -0.73 0.02 -1.61 0.17", "O 0.79 1.67 -1.61 0.15", "Mg 1.28 -0.71 -2.08 0.02", "O -1.14 -0.28 2.65 0.00", "O -3.39 -0.28 0.39 0.00", "Mg 0.87 2.05 0.58 0.00", "O -1.12 -2.48 0.39 0.00", "O -1.18 1.98 0.42 0.07", "Mg 3.20 -0.29 0.42 0.00", "Mg 0.89 -0.29 2.75 0.00", "Mg 0.90 -2.63 0.43 0.00", "Mg -1.36 2.04 -1.69 0.00", "Mg -3.27 -0.29 2.52 0.00", "O 2.91 1.76 0.40 0.00", "O 2.94 -0.28 2.46 0.00", "O 2.96 -2.34 0.40 0.00", "Mg -1.18 -2.38 2.52 0.00", "O 0.91 -2.34 2.47 0.00", "Mg -3.27 -2.38 0.42 0.00", "Mg -1.21 1.81 2.55 0.00", "Mg -3.30 1.81 0.44 0.00"]}, "spin_on_all_atoms_by_element": {"HSE06": {"Mg": 0.03, "N": 0.56, "Na": 0.0, "O": 0.41}, "DD-PBE0": {"Mg": 0.03, "N": 0.58, "Na": 0.0, "O": 0.39}, "r²SCAN": {"Mg": 0.04, "N": 0.53, "Na": 0.0, "O": 0.44}, "PBEsol": {"Mg": 0.05, "N": 0.48, "Na": 0.0, "O": 0.47}}, "isotopes": {"¹⁴N": {"I": "1", "γ/2π_MHz/T": 3.078, "Q_barn": 0.02044, "natural_abundance_percent": 99.632, "tests_on_radicals": {"with s-like spin": {"all_electron_a_in_HSE06_MHz": 127, "VASP's_error_percent": {"HSE06": 2, "r²SCAN": 13, "PBEsol": 5}}, "with pure p spin": {"all_electron_a_in_HSE06_MHz": 26.2, "VASP's_error_percent": {"HSE06": 6, "r²SCAN": 67, "PBEsol": 22}}, "VASP's_error_in_b_in_HSE06_percent": 3}}, "²³Na": {"I": "3/2", "γ/2π_MHz/T": 11.269, "Q_barn": 0.104, "natural_abundance_percent": 100.0, "tests_on_radicals": {"with s-like spin": {"all_electron_a_in_HSE06_MHz": 877, "VASP's_error_percent": {"HSE06": -3, "r²SCAN": -13, "PBEsol": -3}}}}, "¹⁷O": {"I": "5/2", "γ/2π_MHz/T": -5.774, "Q_barn": -0.0256, "natural_abundance_percent": 0.038, "tests_on_radicals": {"with s-like spin": {"all_electron_a_in_HSE06_MHz": -275, "VASP's_error_percent": {"HSE06": 3, "r²SCAN": 15, "PBEsol": 6}}, "with pure p spin": {"all_electron_a_in_HSE06_MHz": -58.8, "VASP's_error_percent": {"HSE06": 5, "r²SCAN": 69, "PBEsol": 19}}, "VASP's_error_in_b_in_HSE06_percent": 2}}, "²⁵Mg": {"I": "5/2", "γ/2π_MHz/T": -2.608, "Q_barn": 0.199, "natural_abundance_percent": 10.0, "tests_on_radicals": {"with s-like spin": {"all_electron_a_in_HSE06_MHz": -177, "VASP's_error_percent": {"HSE06": 0, "r²SCAN": -6, "PBEsol": 0}}, "VASP's_error_in_b_in_HSE06_percent": 1}}}, "about_the_shells": "No symmetry was imposed on the runs. The approximate point group has those of the crystal's operations that keep the nearby atoms within 0.07 Å (0.2 Å in a flexible network, if its bonds match), and the main spins and their couplings within 15%, in HSE06 or on a mesh if one was run. Spins and tensors are averaged over it, since the supercell and its k-point often have less symmetry than the defect. Where they split like nuclei by more than that, the group found is too low. A shell is the nuclei of one element that lie about as far from the defect's middle and whose principal values match within about 5% of the largest, by symmetry or by chance. Its values are their mean, and its place, neighbours and axis are those of one of them. Only the defect's own atoms, those with the most spin and the most strongly coupled are given, and none that lies nearly as close to the defect's image in the next cell. The values are for one frozen structure, whose spin can be gathered on fewer atoms than ESR finds. A real centre that hops or tunnels between like distortions shows their average, and one on another of the host's sites may differ.", "approximate_point_group": "C1", "shells": [{"nucleus": "¹⁴N", "count": 1, "role": "the defect's own and the one with the most spin in HSE06", "place_Å": "0.32 0.57 -0.94", "neighbours": "2 O at 1.36 to 1.37 Å, 3 Mg at 1.96 to 2.35 Å and 1 Na at 2.31 Å", "spin_on_each_atom": {"HSE06": 0.555, "DD-PBE0": 0.576, "r²SCAN": 0.528, "PBEsol": 0.484}, "spin_in_its_sphere_in_HSE06": {"s": 0.02, "p": 0.426}, "isotropic_a_MHz": {"HSE06": 37.7, "DD-PBE0": 42.6, "r²SCAN": 48.3, "PBEsol": 22.4}, "core's_part_of_a_in_HSE06_MHz": -35.7, "axial_b_MHz": {"HSE06": 36.3, "DD-PBE0": 37.6, "r²SCAN": 35.4, "PBEsol": 31.0}, "principal_values_in_HSE06_MHz": [110, 2.21, 0.65], "axis_of_b_in_HSE06": "0.60 -0.56 -0.57", "quadrupole_coupling_eQVzz/h_MHz": {"HSE06": 5.04, "DD-PBE0": 5.02, "r²SCAN": 5.18, "PBEsol": 5.08}, "η_in_HSE06": 0.47}, {"nucleus": "²³Na", "count": 1, "role": "the defect's own", "place_Å": "-1.25 -0.28 0.52", "from_the_nearest_atom_with_the_most_spin_Å": 2.31, "neighbours": "5 O at 2.13 to 2.27 Å and 1 N at 2.31 Å", "spin_on_each_atom": {"HSE06": 0.0, "DD-PBE0": 0.0, "r²SCAN": 0.0, "PBEsol": 0.002}, "spin_in_its_sphere_in_HSE06": {"s": -0.001}, "isotropic_a_MHz": {"HSE06": -5.19, "DD-PBE0": -5.49, "r²SCAN": -4.48, "PBEsol": -3.55}, "axial_b_MHz": {"HSE06": 0.71, "DD-PBE0": 0.74, "r²SCAN": 0.59, "PBEsol": 0.62}, "principal_values_in_HSE06_MHz": [-6.47, -5.32, -3.77], "quadrupole_coupling_eQVzz/h_MHz": {"HSE06": 3.77, "DD-PBE0": 3.82, "r²SCAN": 3.58, "PBEsol": 3.41}, "η_in_HSE06": 0.16}, {"nucleus": "¹⁷O", "count": 1, "place_Å": "-0.73 0.02 -1.61", "from_the_nearest_atom_with_the_most_spin_Å": 1.36, "neighbours": "1 N at 1.36 Å, 3 Mg at 2.12 to 2.34 Å and 1 Na at 2.21 Å", "spin_on_each_atom": {"HSE06": 0.166, "DD-PBE0": 0.163, "r²SCAN": 0.162, "PBEsol": 0.164}, "spin_in_its_sphere_in_HSE06": {"s": 0.003, "p": 0.129}, "isotropic_a_MHz": {"HSE06": -18.5, "DD-PBE0": -22.0, "r²SCAN": -25.3, "PBEsol": -7.57}, "core's_part_of_a_in_HSE06_MHz": 23.6, "axial_b_MHz": {"HSE06": -31.0, "DD-PBE0": -31.3, "r²SCAN": -29.8, "PBEsol": -28.6}, "principal_values_in_HSE06_MHz": [-80.5, 13.7, 11.3], "axis_of_b_in_HSE06": "0.66 -0.52 -0.54", "quadrupole_coupling_eQVzz/h_MHz": {"HSE06": -13.2, "DD-PBE0": -13.4, "r²SCAN": -13.1, "PBEsol": -12.3}, "η_in_HSE06": 0.42}, {"nucleus": "¹⁷O", "count": 1, "place_Å": "0.79 1.67 -1.61", "from_the_nearest_atom_with_the_most_spin_Å": 1.37, "neighbours": "1 N at 1.37 Å and 6 Mg at 2.18 to 2.47 Å", "spin_on_each_atom": {"HSE06": 0.147, "DD-PBE0": 0.145, "r²SCAN": 0.145, "PBEsol": 0.147}, "spin_in_its_sphere_in_HSE06": {"s": 0.003, "p": 0.115}, "isotropic_a_MHz": {"HSE06": -16.3, "DD-PBE0": -19.5, "r²SCAN": -22.9, "PBEsol": -6.26}, "core's_part_of_a_in_HSE06_MHz": 21.2, "axial_b_MHz": {"HSE06": -28.1, "DD-PBE0": -28.4, "r²SCAN": -27.1, "PBEsol": -26.0}, "principal_values_in_HSE06_MHz": [-72.5, 12.9, 10.6], "axis_of_b_in_HSE06": "0.59 -0.56 -0.59", "quadrupole_coupling_eQVzz/h_MHz": {"HSE06": -12.6, "DD-PBE0": -12.9, "r²SCAN": -12.5, "PBEsol": -11.7}, "η_in_HSE06": 0.34}, {"nucleus": "¹⁷O", "count": 1, "place_Å": "-1.18 1.98 0.42", "from_the_nearest_atom_with_the_most_spin_Å": 2.47, "neighbours": "5 Mg at 2.02 to 2.14 Å and 1 Na at 2.27 Å", "spin_on_each_atom": {"HSE06": 0.067, "DD-PBE0": 0.059, "r²SCAN": 0.085, "PBEsol": 0.093}, "spin_in_its_sphere_in_HSE06": {"s": 0.002, "p": 0.058}, "isotropic_a_MHz": {"HSE06": -13.6, "DD-PBE0": -14.1, "r²SCAN": -18.0, "PBEsol": -10.7}, "core's_part_of_a_in_HSE06_MHz": 9.41, "axial_b_MHz": {"HSE06": -11.6, "DD-PBE0": -10.5, "r²SCAN": -14.5, "PBEsol": -14.8}, "principal_values_in_HSE06_MHz": [-36.9, -2.14, -1.88], "axis_of_b_in_HSE06": "0.68 -0.67 -0.28", "quadrupole_coupling_eQVzz/h_MHz": {"HSE06": 1.22, "DD-PBE0": 1.24, "r²SCAN": 1.21, "PBEsol": 1.17}, "η_in_HSE06": 0.52}, {"nucleus": "²⁵Mg", "count": 1, "place_Å": "1.28 -0.71 -2.08", "from_the_nearest_atom_with_the_most_spin_Å": 1.96, "neighbours": "5 O at 1.87 to 2.47 Å and 1 N at 1.96 Å", "spin_on_each_atom": {"HSE06": 0.022, "DD-PBE0": 0.022, "r²SCAN": 0.021, "PBEsol": 0.024}, "spin_in_its_sphere_in_HSE06": {"s": 0.003, "p": 0.005, "d": 0.006}, "isotropic_a_MHz": {"HSE06": -6.74, "DD-PBE0": -6.54, "r²SCAN": -6.61, "PBEsol": -8.14}, "axial_b_MHz": {"HSE06": -1.58, "DD-PBE0": -1.61, "r²SCAN": -1.52, "PBEsol": -1.42}, "principal_values_in_HSE06_MHz": [-9.9, -5.18, -5.15], "axis_of_b_in_HSE06": "-0.31 0.65 0.69", "quadrupole_coupling_eQVzz/h_MHz": {"HSE06": 13.7, "DD-PBE0": 14.0, "r²SCAN": 13.5, "PBEsol": 12.4}, "η_in_HSE06": 0.08}, {"nucleus": "¹⁷O", "count": 1, "place_Å": "3.08 -0.30 -1.66", "from_the_nearest_atom_with_the_most_spin_Å": 2.98, "neighbours": "6 Mg at 1.89 to 2.22 Å", "spin_on_each_atom": {"HSE06": 0.006, "DD-PBE0": 0.005, "r²SCAN": 0.007, "PBEsol": 0.009}, "spin_in_its_sphere_in_HSE06": {"p": 0.005}, "isotropic_a_MHz": {"HSE06": -0.76, "DD-PBE0": -0.72, "r²SCAN": -1.2, "PBEsol": -0.75}, "core's_part_of_a_in_HSE06_MHz": 0.88, "axial_b_MHz": {"HSE06": -1.35, "DD-PBE0": -1.28, "r²SCAN": -1.58, "PBEsol": -1.62}, "principal_values_in_HSE06_MHz": [-3.46, 0.63, 0.55], "axis_of_b_in_HSE06": "0.87 -0.02 -0.49", "quadrupole_coupling_eQVzz/h_MHz": {"HSE06": 0.42, "DD-PBE0": 0.41, "r²SCAN": 0.41, "PBEsol": 0.4}, "η_in_HSE06": 0.58}, {"nucleus": "¹⁷O", "count": 1, "place_Å": "0.95 -0.30 -3.88", "from_the_nearest_atom_with_the_most_spin_Å": 3.13, "neighbours": "6 Mg at 1.88 to 2.21 Å", "spin_on_each_atom": {"HSE06": 0.004, "DD-PBE0": 0.003, "r²SCAN": 0.005, "PBEsol": 0.008}, "spin_in_its_sphere_in_HSE06": {"p": 0.004}, "isotropic_a_MHz": {"HSE06": -1.1, "DD-PBE0": -0.99, "r²SCAN": -1.5, "PBEsol": -1.37}, "core's_part_of_a_in_HSE06_MHz": 0.59, "axial_b_MHz": {"HSE06": -1.04, "DD-PBE0": -0.91, "r²SCAN": -1.22, "PBEsol": -1.55}, "principal_values_in_HSE06_MHz": [-3.17, -0.18, 0.05], "axis_of_b_in_HSE06": "-0.61 0.39 0.69", "quadrupole_coupling_eQVzz/h_MHz": {"HSE06": 0.76, "DD-PBE0": 0.77, "r²SCAN": 0.77, "PBEsol": 0.7}, "η_in_HSE06": 0.55}], "agreement_between_methods": {"about": "Each is against HSE06. The overlap is 1 − Σ|s − s′|/Σ(|s| + |s′|) over all atoms, and is 1 where their spins are the same. The counts and the mean are over the shells above that have a principal value of 5 MHz or more in HSE06, and the mean is of the changes' sizes, in the principal value whose axis lies nearest to that of HSE06's largest.", "DD-PBE0": {"overlap_of_the_atoms'_spins": 0.98, "shells_with_the_same_sign_of_a": "6 of 6", "same_strongest_shell": true, "mean_change_in_the_largest_principal_value_percent": 5}, "r²SCAN": {"overlap_of_the_atoms'_spins": 0.97, "shells_with_the_same_sign_of_a": "6 of 6", "same_strongest_shell": true, "mean_change_in_the_largest_principal_value_percent": 10}, "PBEsol": {"overlap_of_the_atoms'_spins": 0.93, "shells_with_the_same_sign_of_a": "6 of 6", "same_strongest_shell": true, "mean_change_in_the_largest_principal_value_percent": 18}}, "host_crystal": {"space_group": "Fm-3m", "primitive_cell_Å": ["2.1019 -2.1019 0.0000", "-2.1019 0.0000 -2.1019", "2.1019 2.1019 0.0000"], "supercell_matrix": [[1, 4, 5], [-1, -2, 3], [3, -2, -1]], "nearest_image_Å": 12.6}, "run_times": ["a rough start in PBEsol or PBEsol+U, an HSE06 relaxation, and the couplings in HSE06 and then in the three other methods, in VASP (160 atoms): 6,385 s on 16 vCPUs (AMD EPYC)."]}